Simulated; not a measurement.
{"material": "TiGe₂ on InAlAs₂(110)", "family": "semiconductors under one contact", "design": {"semiconductor": "InAlAs2", "face": "(110)", "contact": "TiGe2"}, "name": "TiGe₂ on InAlAs₂(110)", "semiconductor": "InAlAs2", "semiconductor_face": "(110)", "contact": "TiGe2", "contact_structure": "C54", "contact_space_group": "Fddd", "spin": "none, so any magnetic order is left out", "terminating_element": null, "segregated_element": null, "method": "Periodic cells of alternating semiconductor and contact, each with two interfaces and its own orientation of the contact, which takes the strain. The learned potential PET-MAD chose each cell's endings and arrangement. Our DFT code then relaxed all but the semiconductor's middle in r²SCAN (with that build's own PAW datasets, at 480 eV). That build's own runs of the bulk crystals set its energies and levels against tables of the crystals' lattices, energies of formation and HSE06 band edges. Those tables and the comparison with measurements were made beforehand, with older builds of our DFT code. A barrier joins r²SCAN's Fermi level to the bulk's HSE06 band edges through the electrostatic potential in that middle, with spin–orbit coupling in the valence edge. It and the interface energy are means of the cell's two interfaces. The interface energy is against the bulk semiconductor and the strained contact, whose strain energy is the learned potential's, at the chemical potentials given, which are in the middle of any range that is left free, and against the pure element for any added atoms. That with no reservoir has each cell at the potentials that favour it least, of those that the two crystals allow with the difference between the two mixed elements held as given. A relaxation has settled once its forces are under 0.12 eV/Å and the next step promises under 0.03 eV, or once they are under 0.35 eV/Å and two steps have gained under 0.03 eV.", "check_against_measurements": {"summary": "The calculated electron barriers were compared with 84 published values, for cleanly laid metals and a few silicides on 16 semiconductors, and their difference between two semiconductors under one contact was 0.42 eV off (root mean square), or 0.38 eV without two partly finished cases. Diamond, SiC, GaN and ZnO were then set aside, as their barriers had been 0.6 to 1.2 eV off in separate checks of changing the contact, and on the other eleven it was 0.30 eV off, against 0.58 eV for predicting none, with barriers that were 0.16 eV too low on average, and nearly 0.4 eV on ZnS, ZnTe and CdTe. The difference between two contacts on one III–V crystal was worse than predicting none, and so was that between two nitrides or other such compounds on Si or Ge. On Ge, counting a later comparison, six of the seven contacts that were calculated under 0.35 eV measure 0.49 to 0.60. The ordered alloys, InAs, GaSb, AlSb, AlP, BP, BAs, BeTe, CdSe, the polar faces of CdS, compound contacts on any of these but Si and Ge, hole barriers, interface energies and the effect of changing the face are unchecked.", "properties": {"electron barrier": {"bar": "missed, with an error in a change of 0.42 eV, against a bar of 0.40 and 1.50 for predicting no change, once two partly finished cases are counted", "least_change_taken_as_resolved": "0.45 eV"}}, "failed": {"a barrier's change between two contacts on one III–V crystal": "an error in a change of 0.22 eV, against a bar of 0.40 and 0.17 for predicting no change", "a barrier's change between two nitrides or other such compounds on Si or Ge": "an error in a change of 0.36 eV, against a bar of 0.40 and 0.26 for predicting no change"}}, "notes": ["arsenic's chemical potential is against its layers as r²SCAN relaxed them, which lie much further apart than in grey arsenic", "every interface is clean and at 0 K; the search lets the outer 3 to 4 Å of each crystal mix, which for a reactive metal can take up most or all of the contact, as that may be only 11 Å thick", "the search is short and can miss the lowest arrangement, and the barriers have no image lowering or band bending", "the k-mesh is shifted to leave out the zone's centre, so states at a band's very edge aren't sampled; a negative barrier means that the Fermi level lies in the band, and its size is rough", "VASP supplied the band edges' small steps from the k-mesh to the true extrema, and the spin–orbit shift", "the two mixed elements' chemical potentials differ as the energies of formation of InAs and AlAs do, or as nearly as the contact allows", "InAlAs₂ is an ordered crystal, which stands for the alloy with equal parts"], "caution": "Some of these results are doubtful; see the notes after them.", "electron_barrier_eV": 0.51, "hole_barrier_eV": 0.85, "hse06_band_gap_eV": 1.36, "interface_energy_J_per_m2": 0.89, "interface_energy_with_no_reservoir_J_per_m2": 1.26, "values_are": "means over the cells", "cells_without_a_result": 0, "barrier_standard_error_eV": 0.07, "barrier_standard_error_is": "from the 0.14 eV by which such a contact's cells usually scatter", "chemical_potentials_against_the_elements_eV": {"In": -0.37, "Al": -0.85, "As": -0.37, "Ti": -0.6, "Ge": -0.3}, "cells": [{"contact_face": "(111)", "contact_strains_percent": [4.7, -3.9], "area_angstrom2": 49.0, "formula": "Al11As23Ge26In10Ti16", "electron_barrier_eV": 0.48, "hole_barrier_eV": 0.88, "interface_energy_J_per_m2": 0.76, "k_mesh": [4, 4, 1], "largest_force_eV_per_angstrom": 0.044, "relaxation_settled": true, "thickest_mixed_layer_angstrom": 0.0, "contact_atoms": 42, "contact_atoms_over_3.6_angstrom_from_the_semiconductors": 27, "structure_from_the_learned_potential": {"lattice_angstrom": [[0.0, 5.901, 0.0], [-8.311, 0.0, 0.0], [-1.053, 2.768, 36.667]], "species": ["Ge", "Ge", "Ge", "Ge", "Ge", "Ge", "Ti", "Ti", "Ti", "Ti", "Ge", "As", "Al", "As", "As", "As", "In", "In", "Al", "Al", "As", "As", "As", "As", "In", "In", "Al", "As", "Al", "As", "As", "As", "In", "In", "Al", "As", "Al", "As", "As", "As", "In", "In", "Al", "As", "Al", "As", "As", "As", "In", "In", "Al", "Al", "As", "As", "As", "Ge", "Ti", "Ti", "Ti", "Ti", "Ge", "Ge", "Ge", "Ge", "Ge", "Ge", "Ge", "Ge", "Ti", "Ti", "Ti", "Ti", "Ge", "Ge", "Ge", "Ge", "Ge", "Ge", "Ge", "Ge", "Ti", "Ti", "Ti", "Ti", "Ge", "Ge"], "cartesian_positions_angstrom": [[-7.101, 3.718, -15.025], [-2.834, 0.82, -14.983], [-4.529, 4.747, -14.692], [-0.343, 1.654, -14.53], [-5.235, 1.75, -13.674], [-1.124, 4.744, -13.462], [-6.925, 5.719, -13.508], [-2.882, 2.852, -13.441], [-7.788, 2.755, -12.426], [-3.79, 5.814, -12.324], [-5.382, 3.843, -12.278], [-1.88, 1.585, -11.448], [-0.136, 5.769, -11.223], [-6.168, 0.932, -11.206], [-4.103, 4.72, -9.558], [-0.08, 4.448, -9.197], [-6.162, 3.046, -9.351], [-2.236, 2.943, -9.237], [-4.164, 5.859, -7.313], [-8.282, 5.936, -7.23], [-6.2, 1.374, -7.309], [-2.093, 1.293, -7.235], [-4.156, 4.554, -5.194], [-0.0, 4.554, -5.194], [-6.233, 2.951, -5.194], [-2.078, 2.951, -5.194], [-4.156, 0.0, -3.117], [-6.233, 1.348, -3.117], [-0.0, 0.0, -3.117], [-2.078, 1.348, -3.117], [-4.156, 4.554, -1.039], [-0.0, 4.554, -1.039], [-6.233, 2.951, -1.039], [-2.078, 2.951, -1.039], [-4.156, 0.0, 1.039], [-6.233, 1.348, 1.039], [-0.0, 0.0, 1.039], [-2.078, 1.348, 1.039], [-4.156, 4.554, 3.117], [-0.0, 4.554, 3.117], [-6.233, 2.951, 3.117], [-2.078, 2.951, 3.117], [-4.156, 0.0, 5.194], [-6.233, 1.348, 5.194], [-0.0, 0.0, 5.194], [-2.078, 1.348, 5.194], [-4.141, 4.5, 7.21], [-0.027, 4.562, 7.251], [-2.072, 2.898, 7.345], [-6.252, 2.939, 7.32], [-0.023, 6.082, 9.195], [-4.135, 5.899, 9.195], [-6.192, 1.347, 9.46], [-2.155, 1.455, 9.729], [-8.269, 4.071, 10.655], [-4.365, 4.294, 11.121], [-2.027, 5.41, 11.552], [-6.285, 2.682, 11.649], [-2.812, 2.55, 12.472], [-6.862, 5.409, 12.539], [-4.493, 0.607, 12.592], [-0.344, 3.433, 13.0], [-1.009, 0.748, 13.553], [-5.214, 3.605, 13.802], [-6.857, 1.545, 14.091], [-2.719, 4.554, 14.123], [-7.801, 4.456, 15.187], [-3.62, 1.479, 15.026], [-1.278, 2.548, 15.509], [-5.416, 5.534, 15.452], [-6.164, 2.541, 16.414], [-2.02, 5.513, 16.42], [-7.947, 0.673, 16.706], [-3.749, 3.571, 16.706], [-0.45, 3.584, 17.733], [-4.591, 0.632, 17.704], [-6.208, 4.489, 18.068], [-2.082, 1.554, 18.102], [-7.068, 1.509, 19.046], [-2.927, 4.493, 19.084], [-0.524, 5.519, 19.387], [-4.665, 2.57, 19.405], [-5.392, 5.532, 20.292], [-1.283, 2.56, 20.368], [-7.178, 3.626, 20.645], [-3.015, 0.658, 20.723]]}, "structure_relaxed_in_r2scan": {"lattice_angstrom": [[0.0, 5.901, 0.0], [-8.311, 0.0, 0.0], [-0.977, 2.806, 36.639]], "species": ["Ge", "Ge", "Ge", "Ge", "Ge", "Ge", "Ti", "Ti", "Ti", "Ti", "Ge", "As", "Al", "As", "As", "As", "In", "In", "Al", "Al", "As", "As", "As", "As", "In", "In", "Al", "As", "Al", "As", "As", "As", "In", "In", "Al", "As", "Al", "As", "As", "As", "In", "In", "Al", "As", "Al", "As", "As", "As", "In", "In", "Al", "Al", "As", "As", "As", "Ge", "Ti", "Ti", "Ti", "Ti", "Ge", "Ge", "Ge", "Ge", "Ge", "Ge", "Ge", "Ge", "Ti", "Ti", "Ti", "Ti", "Ge", "Ge", "Ge", "Ge", "Ge", "Ge", "Ge", "Ge", "Ti", "Ti", "Ti", "Ti", "Ge", "Ge"], "cartesian_positions_angstrom": [[-7.033, 3.722, -15.03], [-2.809, 0.799, -14.972], [-4.493, 4.749, -14.706], [-0.306, 1.675, -14.569], [-5.231, 1.798, -13.764], [-1.047, 4.713, -13.526], [-6.878, 5.724, -13.484], [-2.896, 2.862, -13.475], [-7.774, 2.742, -12.445], [-3.819, 5.838, -12.369], [-5.35, 3.833, -12.272], [-1.898, 1.618, -11.461], [-0.149, 5.829, -11.26], [-6.16, 0.98, -11.228], [-4.108, 4.721, -9.544], [-0.079, 4.469, -9.242], [-6.158, 3.051, -9.344], [-2.233, 2.949, -9.249], [-4.174, 5.859, -7.316], [-8.298, 5.929, -7.251], [-6.218, 1.374, -7.302], [-2.101, 1.308, -7.237], [-4.156, 4.554, -5.194], [0.0, 4.554, -5.194], [-6.233, 2.951, -5.194], [-2.078, 2.951, -5.194], [-4.156, 0.0, -3.117], [-6.233, 1.348, -3.117], [0.0, 0.0, -3.117], [-2.078, 1.348, -3.117], [-4.156, 4.554, -1.039], [0.0, 4.554, -1.039], [-6.233, 2.951, -1.039], [-2.078, 2.951, -1.039], [-4.156, 0.0, 1.039], [-6.233, 1.348, 1.039], [0.0, 0.0, 1.039], [-2.078, 1.348, 1.039], [-4.156, 4.554, 3.117], [0.0, 4.554, 3.117], [-6.233, 2.951, 3.117], [-2.078, 2.951, 3.117], [-4.156, 0.0, 5.194], [-6.233, 1.348, 5.194], [0.0, 0.0, 5.194], [-2.078, 1.348, 5.194], [-4.148, 4.508, 7.203], [-0.039, 4.568, 7.251], [-2.086, 2.902, 7.348], [-6.259, 2.956, 7.312], [-0.05, 6.109, 9.2], [-4.164, 5.872, 9.227], [-6.2, 1.374, 9.428], [-2.178, 1.481, 9.69], [-8.345, 4.128, 10.683], [-4.376, 4.252, 11.136], [-2.078, 5.485, 11.517], [-6.355, 2.674, 11.648], [-2.804, 2.482, 12.495], [-6.858, 5.358, 12.575], [-4.547, 0.582, 12.596], [-0.33, 3.256, 12.987], [-1.118, 0.604, 13.663], [-5.263, 3.513, 13.838], [-6.916, 1.483, 14.114], [-2.783, 4.491, 14.104], [-7.839, 4.443, 15.146], [-3.632, 1.462, 15.02], [-1.277, 2.512, 15.495], [-5.422, 5.506, 15.424], [-6.156, 2.528, 16.424], [-1.989, 5.49, 16.406], [-7.915, 0.628, 16.73], [-3.729, 3.56, 16.712], [-0.407, 3.562, 17.726], [-4.547, 0.626, 17.683], [-6.172, 4.512, 18.034], [-2.057, 1.572, 18.065], [-7.001, 1.528, 19.017], [-2.88, 4.519, 19.04], [-0.482, 5.55, 19.348], [-4.599, 2.594, 19.365], [-5.316, 5.543, 20.282], [-1.237, 2.577, 20.354], [-7.102, 3.625, 20.604], [-2.939, 0.675, 20.683]]}}, {"contact_face": "(100)", "contact_strains_percent": [1.6, -4.0], "area_angstrom2": 73.6, "formula": "Al18As40Ge39In21Ti23", "electron_barrier_eV": 0.58, "hole_barrier_eV": 0.78, "interface_energy_J_per_m2": 0.96, "rough_electron_barriers_at_the_semiconductors_upper_and_lower_faces_from_the_field_in_its_middle_eV": [0.52, 0.64], "k_mesh": [4, 2, 1], "largest_force_eV_per_angstrom": 0.048, "relaxation_settled": true, "thickest_mixed_layer_angstrom": 0.4, "contact_atoms": 62, "contact_atoms_over_3.6_angstrom_from_the_semiconductors": 42, "structure_from_the_learned_potential": {"lattice_angstrom": [[0.0, 5.901, 0.0], [-12.467, 0.0, 0.0], [-3.439, 3.011, 41.557]], "species": ["Ge", "Ti", "Ti", "Ge", "Ge", "Ge", "Ti", "Ti", "Ge", "Ge", "Ge", "Ge", "Ge", "Ti", "Ge", "Ge", "Ti", "Ti", "In", "In", "As", "In", "As", "As", "Al", "As", "As", "Al", "Al", "As", "As", "As", "In", "In", "As", "In", "Al", "Al", "Al", "As", "As", "As", "As", "As", "As", "In", "In", "In", "Al", "As", "Al", "As", "Al", "As", "As", "As", "As", "In", "In", "In", "Al", "As", "Al", "As", "Al", "As", "As", "As", "As", "In", "In", "In", "Al", "As", "Al", "As", "Al", "As", "As", "As", "As", "In", "In", "In", "Al", "As", "Al", "As", "Al", "As", "As", "In", "In", "As", "As", "In", "Ti", "Ge", "Ti", "As", "Ti", "Ge", "Ti", "Ge", "Ge", "Ge", "Ge", "Ge", "Ti", "Ti", "Ge", "Ge", "Ge", "Ge", "Ge", "Ti", "Ti", "Ti", "Ti", "Ge", "Ge", "Ge", "Ge", "Ge", "Ge", "Ge", "Ge", "Ti", "Ti", "Ti", "Ti", "Ge", "Ge", "Ge", "Ge", "Ge", "Ge", "Ge", "Ge", "Ti", "Ti"], "cartesian_positions_angstrom": [[-0.716, 4.178, -18.327], [-9.036, 2.092, -18.288], [-2.747, 2.178, -18.308], [-10.946, 6.047, -18.205], [-4.766, 0.173, -18.165], [-7.528, 4.084, -17.418], [-12.089, 2.16, -17.118], [-5.8, 2.169, -16.913], [-10.094, 3.901, -16.804], [-1.628, 0.392, -16.844], [-3.866, 4.007, -16.773], [-7.837, 0.55, -16.534], [-1.573, 3.243, -15.919], [-12.094, 5.096, -15.848], [-3.854, 1.1, -15.657], [-10.136, 1.015, -15.633], [-5.849, 5.087, -15.449], [-2.428, 5.231, -14.5], [-6.376, 2.438, -14.002], [-10.28, 3.088, -13.78], [-8.036, 4.612, -13.688], [-2.46, 2.514, -13.442], [-0.134, 4.636, -13.365], [-4.43, 4.407, -13.24], [-8.259, 5.849, -11.541], [-10.314, 1.425, -11.603], [-6.232, 1.353, -11.547], [-12.357, 5.954, -11.348], [-4.249, 5.832, -11.254], [-2.099, 1.198, -11.274], [-8.325, 4.591, -9.399], [-12.403, 4.548, -9.328], [-6.295, 2.938, -9.424], [-10.339, 2.914, -9.423], [-4.197, 4.503, -9.23], [-2.06, 3.006, -9.311], [-8.314, 5.893, -7.281], [-12.441, 5.903, -7.258], [-4.173, 5.931, -7.231], [-6.254, 1.361, -7.304], [-10.376, 1.358, -7.296], [-2.064, 1.339, -7.276], [-8.311, 4.554, -5.194], [-4.156, 4.554, -5.194], [-0.0, 4.554, -5.194], [-10.389, 2.951, -5.194], [-6.233, 2.951, -5.194], [-2.078, 2.951, -5.194], [-8.311, 0.0, -3.117], [-10.389, 1.348, -3.117], [-4.156, 0.0, -3.117], [-6.233, 1.348, -3.117], [-0.0, 0.0, -3.117], [-2.078, 1.348, -3.117], [-8.311, 4.554, -1.039], [-4.156, 4.554, -1.039], [-0.0, 4.554, -1.039], [-10.389, 2.951, -1.039], [-6.233, 2.951, -1.039], [-2.078, 2.951, -1.039], [-8.311, 0.0, 1.039], [-10.389, 1.348, 1.039], [-4.156, 0.0, 1.039], [-6.233, 1.348, 1.039], [-0.0, 0.0, 1.039], [-2.078, 1.348, 1.039], [-8.311, 4.554, 3.117], [-4.156, 4.554, 3.117], [-0.0, 4.554, 3.117], [-10.389, 2.951, 3.117], [-6.233, 2.951, 3.117], [-2.078, 2.951, 3.117], [-8.311, 0.0, 5.194], [-10.389, 1.348, 5.194], [-4.156, 0.0, 5.194], [-6.233, 1.348, 5.194], [-0.0, 0.0, 5.194], [-2.078, 1.348, 5.194], [-0.012, 4.531, 7.207], [-8.273, 4.553, 7.31], [-4.188, 4.577, 7.322], [-10.359, 2.983, 7.222], [-2.124, 2.972, 7.252], [-6.227, 2.916, 7.324], [-0.034, 5.951, 9.194], [-10.352, 1.288, 9.224], [-8.295, 5.848, 9.425], [-2.123, 1.373, 9.339], [-4.146, 5.875, 9.443], [-6.234, 1.329, 9.484], [-12.466, 4.483, 11.118], [-10.333, 2.958, 11.217], [-2.128, 2.911, 11.469], [-4.147, 4.705, 11.661], [-8.326, 4.668, 11.684], [-6.391, 2.574, 11.808], [-6.216, 5.13, 13.133], [-10.463, 1.242, 13.2], [-0.052, 5.496, 13.396], [-1.896, 1.304, 13.544], [-3.179, 5.15, 14.288], [-7.404, 1.237, 14.219], [-9.288, 5.213, 14.382], [-11.242, 3.358, 14.379], [-5.071, 3.242, 14.466], [-1.108, 3.939, 15.344], [-5.153, 0.461, 15.329], [-7.312, 3.965, 15.407], [-3.09, 2.188, 15.663], [-9.311, 2.19, 15.685], [-11.348, 0.372, 15.657], [-8.167, 6.124, 16.838], [-1.896, 6.133, 16.786], [-10.396, 4.192, 16.901], [-4.154, 4.239, 16.864], [-6.19, 2.217, 16.959], [-12.386, 2.265, 17.026], [-12.433, 5.138, 18.205], [-6.184, 5.168, 18.164], [-10.322, 1.176, 18.182], [-4.098, 1.187, 18.104], [-8.231, 3.243, 18.177], [-2.031, 3.237, 18.146], [-11.33, 3.223, 19.512], [-5.132, 3.218, 19.456], [-0.984, 1.19, 19.5], [-7.259, 1.174, 19.495], [-9.299, 5.153, 19.526], [-3.066, 5.173, 19.486], [-3.078, 2.22, 20.666], [-9.259, 2.234, 20.707], [-1.026, 4.149, 20.744], [-7.274, 4.213, 20.815], [-11.234, 6.172, 20.898], [-5.117, 6.18, 20.715], [-2.003, 6.217, 22.054], [-8.337, 6.218, 22.175], [-4.11, 4.144, 22.028], [-10.376, 4.024, 22.223], [-12.401, 2.201, 22.039], [-6.218, 2.217, 22.034]]}, "structure_relaxed_in_r2scan": {"lattice_angstrom": [[0.0, 5.901, 0.0], [-12.467, 0.0, 0.0], [-3.419, 2.977, 41.471]], "species": ["Ge", "Ti", "Ti", "Ge", "Ge", "Ge", "Ti", "Ti", "Ge", "Ge", "Ge", "Ge", "Ge", "Ti", "Ge", "Ge", "Ti", "Ti", "In", "In", "As", "In", "As", "As", "Al", "As", "As", "Al", "Al", "As", "As", "As", "In", "In", "As", "In", "Al", "Al", "Al", "As", "As", "As", "As", "As", "As", "In", "In", "In", "Al", "As", "Al", "As", "Al", "As", "As", "As", "As", "In", "In", "In", "Al", "As", "Al", "As", "Al", "As", "As", "As", "As", "In", "In", "In", "Al", "As", "Al", "As", "Al", "As", "As", "As", "As", "In", "In", "In", "Al", "As", "Al", "As", "Al", "As", "As", "In", "In", "As", "As", "In", "Ti", "Ge", "Ti", "As", "Ti", "Ge", "Ti", "Ge", "Ge", "Ge", "Ge", "Ge", "Ti", "Ti", "Ge", "Ge", "Ge", "Ge", "Ge", "Ti", "Ti", "Ti", "Ti", "Ge", "Ge", "Ge", "Ge", "Ge", "Ge", "Ge", "Ge", "Ti", "Ti", "Ti", "Ti", "Ge", "Ge", "Ge", "Ge", "Ge", "Ge", "Ge", "Ge", "Ti", "Ti"], "cartesian_positions_angstrom": [[-0.703, 4.187, -18.313], [-9.088, 2.107, -18.252], [-2.779, 2.178, -18.257], [-11.067, 6.068, -18.291], [-4.819, 0.178, -18.16], [-7.488, 4.058, -17.45], [-12.094, 2.173, -17.083], [-5.801, 2.176, -16.874], [-10.127, 3.995, -16.883], [-1.65, 0.375, -16.898], [-3.86, 4.06, -16.8], [-7.848, 0.492, -16.586], [-1.596, 3.237, -15.914], [-12.117, 5.123, -15.843], [-3.87, 1.13, -15.633], [-10.152, 1.018, -15.704], [-5.858, 5.042, -15.497], [-2.413, 5.267, -14.508], [-6.346, 2.459, -13.964], [-10.246, 3.034, -13.807], [-8.068, 4.604, -13.642], [-2.386, 2.549, -13.425], [-0.144, 4.564, -13.348], [-4.4, 4.406, -13.256], [-8.257, 5.834, -11.514], [-10.31, 1.418, -11.591], [-6.233, 1.352, -11.526], [-12.346, 5.937, -11.365], [-4.243, 5.831, -11.276], [-2.092, 1.192, -11.273], [-8.32, 4.577, -9.369], [-12.405, 4.546, -9.323], [-6.282, 2.939, -9.426], [-10.341, 2.91, -9.423], [-4.189, 4.505, -9.236], [-2.057, 3.002, -9.326], [-8.307, 5.897, -7.277], [-12.442, 5.903, -7.262], [-4.166, 5.929, -7.239], [-6.246, 1.366, -7.3], [-10.375, 1.358, -7.29], [-2.062, 1.348, -7.276], [-8.311, 4.554, -5.194], [-4.156, 4.554, -5.194], [0.0, 4.554, -5.194], [-10.389, 2.951, -5.194], [-6.233, 2.951, -5.194], [-2.078, 2.951, -5.194], [-8.311, 0.0, -3.117], [-10.389, 1.348, -3.117], [-4.156, 0.0, -3.117], [-6.233, 1.348, -3.117], [0.0, 0.0, -3.117], [-2.078, 1.348, -3.117], [-8.311, 4.554, -1.039], [-4.156, 4.554, -1.039], [0.0, 4.554, -1.039], [-10.389, 2.951, -1.039], [-6.233, 2.951, -1.039], [-2.078, 2.951, -1.039], [-8.311, 0.0, 1.039], [-10.389, 1.348, 1.039], [-4.156, 0.0, 1.039], [-6.233, 1.348, 1.039], [0.0, 0.0, 1.039], [-2.078, 1.348, 1.039], [-8.311, 4.554, 3.117], [-4.156, 4.554, 3.117], [0.0, 4.554, 3.117], [-10.389, 2.951, 3.117], [-6.233, 2.951, 3.117], [-2.078, 2.951, 3.117], [-8.311, 0.0, 5.194], [-10.389, 1.348, 5.194], [-4.156, 0.0, 5.194], [-6.233, 1.348, 5.194], [0.0, 0.0, 5.194], [-2.078, 1.348, 5.194], [-0.006, 4.538, 7.222], [-8.258, 4.553, 7.31], [-4.175, 4.586, 7.329], [-10.353, 2.987, 7.225], [-2.109, 2.977, 7.255], [-6.211, 2.918, 7.33], [-0.018, 5.942, 9.245], [-10.341, 1.279, 9.194], [-8.275, 5.86, 9.438], [-2.093, 1.397, 9.339], [-4.123, 5.912, 9.458], [-6.221, 1.357, 9.492], [-12.398, 4.475, 11.179], [-10.271, 2.926, 11.205], [-2.102, 2.974, 11.458], [-4.11, 4.771, 11.686], [-8.342, 4.711, 11.702], [-6.374, 2.581, 11.845], [-6.23, 5.105, 13.14], [-10.417, 1.286, 13.204], [-0.01, 5.615, 13.427], [-1.916, 1.328, 13.526], [-3.2, 5.16, 14.28], [-7.408, 1.199, 14.244], [-9.312, 5.188, 14.4], [-11.318, 3.349, 14.392], [-5.101, 3.208, 14.424], [-1.134, 3.969, 15.318], [-5.176, 0.37, 15.416], [-7.334, 3.966, 15.406], [-3.104, 2.177, 15.617], [-9.374, 2.154, 15.672], [-11.404, 0.24, 15.753], [-8.223, 6.098, 16.849], [-1.955, 6.122, 16.796], [-10.368, 4.174, 16.926], [-4.142, 4.203, 16.867], [-6.217, 2.188, 16.91], [-12.378, 2.27, 16.979], [-12.453, 5.127, 18.174], [-6.185, 5.157, 18.123], [-10.343, 1.176, 18.214], [-4.117, 1.194, 18.096], [-8.232, 3.198, 18.167], [-2.014, 3.215, 18.129], [-11.341, 3.212, 19.479], [-5.151, 3.197, 19.411], [-0.99, 1.2, 19.449], [-7.259, 1.16, 19.463], [-9.296, 5.127, 19.49], [-3.082, 5.159, 19.411], [-3.089, 2.211, 20.646], [-9.253, 2.241, 20.675], [-1.012, 4.153, 20.676], [-7.258, 4.196, 20.753], [-11.252, 6.178, 20.862], [-5.131, 6.181, 20.654], [-2.011, 6.17, 21.958], [-8.337, 6.179, 22.088], [-4.149, 4.154, 21.928], [-10.381, 4.053, 22.139], [-12.419, 2.204, 22.02], [-6.207, 2.205, 21.995]]}}, {"contact_face": "(111)", "contact_strains_percent": [4.6, -3.8], "area_angstrom2": 98.1, "formula": "Al22As49Ge54In23Ti33", "electron_barrier_eV": 0.5, "hole_barrier_eV": 0.86, "interface_energy_J_per_m2": 0.89, "rough_electron_barriers_at_the_semiconductors_upper_and_lower_faces_from_the_field_in_its_middle_eV": [0.37, 0.64], "k_mesh": [4, 4, 1], "largest_force_eV_per_angstrom": 0.071, "relaxation_settled": true, "thickest_mixed_layer_angstrom": 1.8, "contact_atoms": 87, "contact_atoms_over_3.6_angstrom_from_the_semiconductors": 52, "structure_from_the_learned_potential": {"lattice_angstrom": [[8.311, 5.901, 0.0], [-8.311, 5.901, 0.0], [5.119, 0.215, 38.842]], "species": ["Ge", "Ge", "Ge", "Ge", "Ge", "Ge", "Ge", "Ge", "Ge", "Ge", "Ti", "Ti", "Ti", "Ge", "Ti", "As", "Ti", "Ti", "Ti", "Ti", "Ge", "As", "As", "Al", "Ge", "Ge", "As", "Al", "As", "As", "In", "As", "As", "In", "As", "In", "In", "Al", "Al", "Al", "Al", "As", "As", "As", "As", "As", "As", "As", "As", "In", "In", "In", "In", "Al", "As", "Al", "As", "Al", "As", "Al", "As", "As", "As", "As", "As", "In", "In", "In", "In", "Al", "As", "Al", "As", "Al", "As", "Al", "As", "As", "As", "As", "As", "In", "In", "In", "In", "Al", "As", "Al", "As", "Al", "As", "Al", "As", "As", "As", "As", "As", "In", "In", "In", "In", "Al", "Al", "Al", "As", "As", "Al", "As", "As", "As", "As", "In", "In", "As", "As", "In", "Ti", "Ge", "Ge", "Ge", "Ge", "Ti", "Ti", "Ti", "Ti", "Ti", "Ti", "Ti", "Ge", "Ti", "Ge", "Ge", "Ge", "Ge", "Ge", "Ge", "Ge", "Ge", "Ge", "Ge", "Ge", "Ge", "Ge", "Ge", "Ge", "Ti", "Ti", "Ti", "Ti", "Ti", "Ti", "Ti", "Ti", "Ge", "Ge", "Ge", "Ge", "Ge", "Ge", "Ge", "Ge", "Ge", "Ge", "Ge", "Ge", "Ge", "Ge", "Ge", "Ge", "Ti", "Ti", "Ti", "Ti", "Ti", "Ti", "Ti", "Ti", "Ge", "Ge", "Ge", "Ge"], "cartesian_positions_angstrom": [[-0.838, 8.745, -15.461], [1.257, 1.237, -15.477], [-2.868, 4.258, -15.367], [3.344, 5.761, -15.309], [1.621, 7.777, -15.118], [-4.498, 6.226, -15.104], [-0.333, 3.339, -15.12], [5.974, 4.873, -14.92], [-1.313, 6.224, -14.15], [4.947, 7.715, -14.114], [-2.964, 8.275, -14.07], [-0.786, 0.905, -13.901], [3.23, 9.661, -13.864], [2.977, 3.416, -13.832], [1.216, 5.366, -13.742], [0.798, 10.647, -13.209], [-5.751, 6.575, -12.952], [-1.63, 3.726, -12.888], [0.309, 8.115, -12.865], [4.609, 5.406, -12.642], [0.845, 2.746, -12.633], [2.697, 7.336, -12.187], [-2.014, 9.207, -11.96], [-2.541, 6.76, -11.86], [-4.01, 4.8, -11.762], [-0.28, 5.713, -11.529], [6.37, 7.104, -11.542], [0.149, 11.761, -11.029], [-6.312, 7.464, -10.783], [4.177, 4.895, -9.546], [2.102, 8.456, -9.642], [-4.207, 4.279, -9.356], [-0.056, 4.641, -9.274], [-2.002, 2.848, -9.356], [0.133, 10.248, -9.148], [-2.212, 9.06, -9.264], [2.194, 3.361, -8.956], [-4.174, 5.842, -7.328], [4.172, 5.911, -7.306], [0.08, 11.78, -7.238], [-0.053, 5.971, -7.223], [-2.154, 7.262, -7.334], [2.07, 7.221, -7.299], [6.3, 7.2, -7.257], [-6.188, 7.258, -7.232], [-4.156, 4.554, -5.194], [-0.0, 10.455, -5.194], [-0.0, 4.554, -5.194], [4.156, 4.554, -5.194], [2.078, 8.852, -5.194], [-2.078, 8.852, -5.194], [-2.078, 2.951, -5.194], [2.078, 2.951, -5.194], [-4.156, 5.901, -3.117], [2.078, 7.249, -3.117], [8.311, 5.901, -3.117], [-2.078, 7.249, -3.117], [-0.0, 5.901, -3.117], [6.233, 7.249, -3.117], [4.156, 5.901, -3.117], [-6.233, 7.249, -3.117], [-4.156, 4.554, -1.039], [-0.0, 10.455, -1.039], [-0.0, 4.554, -1.039], [4.156, 4.554, -1.039], [2.078, 8.852, -1.039], [-2.078, 8.852, -1.039], [-2.078, 2.951, -1.039], [2.078, 2.951, -1.039], [-4.156, 5.901, 1.039], [2.078, 7.249, 1.039], [8.311, 5.901, 1.039], [-2.078, 7.249, 1.039], [-0.0, 5.901, 1.039], [6.233, 7.249, 1.039], [4.156, 5.901, 1.039], [-6.233, 7.249, 1.039], [-4.156, 4.554, 3.117], [-0.0, 10.455, 3.117], [0.0, 4.554, 3.117], [4.156, 4.554, 3.117], [2.078, 8.852, 3.117], [-2.078, 8.852, 3.117], [-2.078, 2.951, 3.117], [2.078, 2.951, 3.117], [-4.156, 5.901, 5.194], [2.078, 7.249, 5.194], [8.311, 5.901, 5.194], [-2.078, 7.249, 5.194], [0.0, 5.901, 5.194], [6.233, 7.249, 5.194], [4.156, 5.901, 5.194], [-6.233, 7.249, 5.194], [-0.021, 4.511, 7.206], [-0.048, 10.409, 7.215], [-4.106, 4.484, 7.237], [4.145, 4.636, 7.376], [-2.159, 8.873, 7.235], [2.103, 2.993, 7.274], [2.077, 8.871, 7.268], [-2.057, 2.848, 7.342], [0.067, 6.043, 9.082], [-4.164, 5.866, 9.245], [0.005, 11.659, 9.299], [-6.276, 7.132, 9.262], [-2.123, 7.26, 9.3], [4.11, 5.983, 9.503], [2.088, 7.403, 9.451], [6.281, 7.254, 9.542], [0.22, 9.925, 11.209], [0.08, 4.957, 11.252], [-2.319, 8.841, 11.401], [-2.06, 3.283, 11.478], [-4.297, 4.938, 11.582], [4.332, 5.145, 11.863], [-6.095, 7.182, 11.868], [1.22, 7.608, 11.883], [3.507, 8.161, 12.878], [-0.5, 11.416, 13.033], [-2.933, 6.675, 13.093], [1.402, 3.836, 13.12], [1.918, 10.25, 13.297], [5.782, 7.019, 13.38], [-4.382, 8.892, 13.528], [-0.377, 5.809, 13.566], [-3.291, 4.179, 14.181], [3.049, 5.613, 14.279], [-1.131, 8.568, 14.344], [-0.83, 3.201, 14.363], [0.975, 1.293, 14.453], [1.355, 7.673, 14.517], [-4.893, 6.235, 14.66], [5.613, 4.716, 14.685], [0.466, 10.588, 15.539], [4.594, 7.623, 15.572], [2.548, 3.237, 15.702], [-1.642, 6.202, 15.734], [2.98, 9.635, 15.868], [0.926, 5.225, 15.952], [7.146, 6.731, 15.95], [-3.246, 8.178, 15.992], [-2.001, 3.689, 16.836], [-6.162, 6.631, 16.95], [4.26, 5.172, 16.938], [0.097, 8.122, 16.88], [0.468, 2.74, 17.242], [-3.705, 5.682, 17.241], [-1.581, 10.114, 17.23], [2.554, 7.17, 17.184], [1.805, 10.026, 18.204], [5.953, 7.088, 18.252], [-0.273, 5.613, 18.236], [-4.457, 8.562, 18.265], [-4.043, 3.184, 18.503], [-8.209, 6.11, 18.547], [2.182, 4.668, 18.568], [-1.956, 7.63, 18.551], [-0.753, 3.144, 19.507], [-4.882, 6.1, 19.549], [5.5, 4.622, 19.522], [1.372, 7.574, 19.512], [-2.351, 5.144, 19.817], [1.76, 2.182, 19.837], [3.878, 6.62, 19.855], [-0.286, 9.564, 19.818], [0.906, 5.088, 20.883], [-3.232, 8.051, 20.822], [7.178, 6.575, 20.852], [2.991, 9.548, 20.83], [3.402, 4.152, 21.121], [-0.725, 7.119, 21.084], [-6.992, 5.649, 21.17], [-2.822, 2.679, 21.118], [-3.621, 5.556, 22.047], [0.543, 2.574, 22.123], [2.639, 7.02, 22.118], [-1.52, 9.957, 22.109], [-1.158, 4.578, 22.489], [-5.316, 7.523, 22.452], [5.116, 6.06, 22.446], [0.916, 9.036, 22.442]]}, "structure_relaxed_in_r2scan": {"lattice_angstrom": [[8.311, 5.901, 0.0], [-8.311, 5.901, 0.0], [5.063, 0.228, 38.773]], "species": ["Ge", "Ge", "Ge", "Ge", "Ge", "Ge", "Ge", "Ge", "Ge", "Ge", "Ti", "Ti", "Ti", "Ge", "Ti", "As", "Ti", "Ti", "Ti", "Ti", "Ge", "As", "As", "Al", "Ge", "Ge", "As", "Al", "As", "As", "In", "As", "As", "In", "As", "In", "In", "Al", "Al", "Al", "Al", "As", "As", "As", "As", "As", "As", "As", "As", "In", "In", "In", "In", "Al", "As", "Al", "As", "Al", "As", "Al", "As", "As", "As", "As", "As", "In", "In", "In", "In", "Al", "As", "Al", "As", "Al", "As", "Al", "As", "As", "As", "As", "As", "In", "In", "In", "In", "Al", "As", "Al", "As", "Al", "As", "Al", "As", "As", "As", "As", "As", "In", "In", "In", "In", "Al", "Al", "Al", "As", "As", "Al", "As", "As", "As", "As", "In", "In", "As", "As", "In", "Ti", "Ge", "Ge", "Ge", "Ge", "Ti", "Ti", "Ti", "Ti", "Ti", "Ti", "Ti", "Ge", "Ti", "Ge", "Ge", "Ge", "Ge", "Ge", "Ge", "Ge", "Ge", "Ge", "Ge", "Ge", "Ge", "Ge", "Ge", "Ge", "Ti", "Ti", "Ti", "Ti", "Ti", "Ti", "Ti", "Ti", "Ge", "Ge", "Ge", "Ge", "Ge", "Ge", "Ge", "Ge", "Ge", "Ge", "Ge", "Ge", "Ge", "Ge", "Ge", "Ge", "Ti", "Ti", "Ti", "Ti", "Ti", "Ti", "Ti", "Ti", "Ge", "Ge", "Ge", "Ge"], "cartesian_positions_angstrom": [[-0.801, 8.723, -15.42], [1.274, 1.284, -15.412], [-2.854, 4.288, -15.353], [3.374, 5.777, -15.296], [1.657, 7.747, -15.095], [-4.493, 6.206, -15.118], [-0.329, 3.332, -15.114], [5.949, 4.843, -14.916], [-1.331, 6.216, -14.127], [4.96, 7.746, -14.148], [-2.958, 8.271, -14.06], [-0.797, 0.899, -13.873], [3.231, 9.646, -13.843], [2.979, 3.389, -13.857], [1.204, 5.338, -13.768], [0.808, 10.664, -13.308], [-5.706, 6.594, -12.972], [-1.6, 3.678, -12.883], [0.326, 8.133, -12.904], [4.61, 5.421, -12.654], [0.856, 2.769, -12.607], [2.639, 7.302, -12.168], [-2.022, 9.261, -11.956], [-2.524, 6.817, -11.834], [-3.973, 4.832, -11.771], [-0.275, 5.766, -11.536], [6.358, 7.116, -11.533], [0.159, 11.787, -11.067], [-6.286, 7.45, -10.782], [4.155, 4.902, -9.539], [2.106, 8.458, -9.641], [-4.204, 4.299, -9.357], [-0.084, 4.639, -9.298], [-2.027, 2.842, -9.365], [0.145, 10.27, -9.173], [-2.203, 9.098, -9.263], [2.169, 3.368, -8.964], [-4.177, 5.853, -7.33], [4.159, 5.906, -7.302], [0.072, 11.787, -7.246], [-0.061, 5.967, -7.237], [-2.152, 7.28, -7.343], [2.06, 7.229, -7.286], [6.287, 7.2, -7.252], [-6.201, 7.27, -7.234], [-4.156, 4.554, -5.194], [0.0, 10.455, -5.194], [0.0, 4.554, -5.194], [4.156, 4.554, -5.194], [2.078, 8.852, -5.194], [-2.078, 8.852, -5.194], [-2.078, 2.951, -5.194], [2.078, 2.951, -5.194], [-4.156, 5.901, -3.117], [2.078, 7.249, -3.117], [8.311, 5.901, -3.117], [-2.078, 7.249, -3.117], [0.0, 5.901, -3.117], [6.233, 7.249, -3.117], [4.156, 5.901, -3.117], [-6.233, 7.249, -3.117], [-4.156, 4.554, -1.039], [0.0, 10.455, -1.039], [0.0, 4.554, -1.039], [4.156, 4.554, -1.039], [2.078, 8.852, -1.039], [-2.078, 8.852, -1.039], [-2.078, 2.951, -1.039], [2.078, 2.951, -1.039], [-4.156, 5.901, 1.039], [2.078, 7.249, 1.039], [8.311, 5.901, 1.039], [-2.078, 7.249, 1.039], [0.0, 5.901, 1.039], [6.233, 7.249, 1.039], [4.156, 5.901, 1.039], [-6.233, 7.249, 1.039], [-4.156, 4.554, 3.117], [0.0, 10.455, 3.117], [0.0, 4.554, 3.117], [4.156, 4.554, 3.117], [2.078, 8.852, 3.117], [-2.078, 8.852, 3.117], [-2.078, 2.951, 3.117], [2.078, 2.951, 3.117], [-4.156, 5.901, 5.194], [2.078, 7.249, 5.194], [8.311, 5.901, 5.194], [-2.078, 7.249, 5.194], [0.0, 5.901, 5.194], [6.233, 7.249, 5.194], [4.156, 5.901, 5.194], [-6.233, 7.249, 5.194], [-0.035, 4.504, 7.196], [-0.058, 10.402, 7.203], [-4.111, 4.49, 7.243], [4.136, 4.633, 7.375], [-2.166, 8.861, 7.248], [2.09, 2.986, 7.296], [2.072, 8.876, 7.272], [-2.065, 2.842, 7.353], [0.052, 6.036, 9.081], [-4.168, 5.87, 9.268], [-0.01, 11.646, 9.302], [-6.287, 7.125, 9.299], [-2.125, 7.265, 9.318], [4.085, 5.997, 9.516], [2.057, 7.396, 9.424], [6.276, 7.254, 9.553], [0.249, 9.889, 11.2], [0.153, 4.88, 11.218], [-2.298, 8.914, 11.405], [-2.015, 3.291, 11.536], [-4.264, 4.974, 11.645], [4.345, 5.193, 11.875], [-6.155, 7.163, 11.908], [1.261, 7.578, 11.919], [3.543, 8.142, 12.876], [-0.42, 11.47, 12.982], [-2.824, 6.689, 13.05], [1.44, 3.813, 13.117], [1.945, 10.255, 13.308], [5.831, 7.007, 13.408], [-4.358, 8.869, 13.525], [-0.355, 5.79, 13.537], [-3.267, 4.164, 14.195], [3.067, 5.625, 14.296], [-1.11, 8.581, 14.34], [-0.792, 3.217, 14.412], [1.004, 1.317, 14.497], [1.389, 7.692, 14.53], [-4.841, 6.253, 14.637], [5.62, 4.705, 14.675], [0.518, 10.599, 15.555], [4.626, 7.641, 15.583], [2.592, 3.259, 15.697], [-1.599, 6.173, 15.709], [3.01, 9.622, 15.875], [0.937, 5.21, 15.951], [7.156, 6.68, 15.916], [-3.202, 8.161, 15.973], [-1.967, 3.668, 16.858], [-6.109, 6.622, 16.938], [4.282, 5.161, 16.91], [0.122, 8.105, 16.868], [0.496, 2.723, 17.194], [-3.662, 5.695, 17.232], [-1.559, 10.102, 17.2], [2.583, 7.176, 17.189], [1.791, 10.022, 18.194], [5.946, 7.098, 18.222], [-0.301, 5.611, 18.212], [-4.453, 8.567, 18.245], [-4.054, 3.194, 18.498], [-8.213, 6.123, 18.506], [2.176, 4.677, 18.538], [-1.967, 7.629, 18.536], [-0.743, 3.157, 19.479], [-4.892, 6.097, 19.519], [5.504, 4.636, 19.496], [1.354, 7.581, 19.498], [-2.379, 5.131, 19.801], [1.751, 2.158, 19.79], [3.859, 6.61, 19.806], [-0.305, 9.563, 19.796], [0.897, 5.065, 20.821], [-3.223, 8.044, 20.807], [7.172, 6.569, 20.812], [2.977, 9.521, 20.796], [3.405, 4.142, 21.083], [-0.735, 7.106, 21.081], [-6.984, 5.636, 21.134], [-2.824, 2.681, 21.081], [-3.691, 5.55, 22.026], [0.488, 2.606, 22.065], [2.59, 7.02, 22.066], [-1.553, 9.967, 22.098], [-1.196, 4.62, 22.421], [-5.363, 7.537, 22.393], [5.069, 6.08, 22.408], [0.884, 9.053, 22.403]]}}, {"contact_face": "(111)", "contact_strains_percent": [5.1, -4.3], "area_angstrom2": 98.1, "formula": "Al24As52Ge54In25Ti33", "electron_barrier_eV": 0.47, "hole_barrier_eV": 0.89, "interface_energy_J_per_m2": 0.95, "k_mesh": [4, 4, 1], "largest_force_eV_per_angstrom": 0.059, "relaxation_settled": true, "thickest_mixed_layer_angstrom": 0.4, "contact_atoms": 87, "contact_atoms_over_3.6_angstrom_from_the_semiconductors": 58, "structure_from_the_learned_potential": {"lattice_angstrom": [[8.311, 5.901, 0.0], [-8.311, 5.901, 0.0], [4.166, -0.512, 40.775]], "species": ["Ge", "Ge", "Ge", "Ge", "Ge", "Ge", "Ge", "Ge", "Ge", "Ti", "Ge", "Ge", "Ge", "Ti", "Ti", "Ti", "Ti", "Ti", "Ge", "Ti", "Ti", "Ge", "As", "As", "In", "As", "In", "In", "As", "In", "As", "Al", "Al", "As", "Al", "As", "As", "Al", "As", "As", "As", "As", "In", "In", "As", "In", "In", "Al", "Al", "Al", "Al", "As", "As", "As", "As", "As", "As", "As", "As", "In", "In", "In", "In", "Al", "As", "Al", "As", "Al", "As", "Al", "As", "As", "As", "As", "As", "In", "In", "In", "In", "Al", "As", "Al", "As", "Al", "As", "Al", "As", "As", "As", "As", "As", "In", "In", "In", "In", "Al", "As", "Al", "As", "Al", "As", "Al", "As", "As", "As", "As", "As", "In", "In", "In", "In", "Al", "Al", "As", "Al", "Al", "As", "As", "As", "As", "In", "Ge", "As", "Ti", "As", "Ge", "Ge", "Ge", "Ti", "Ti", "Ti", "Ti", "Ti", "Ge", "Ti", "Ti", "Ti", "Ge", "Ge", "Ge", "Ge", "Ge", "Ge", "Ge", "Ge", "Ge", "Ge", "Ge", "Ge", "Ge", "Ge", "Ge", "Ti", "Ti", "Ti", "Ti", "Ti", "Ti", "Ti", "Ti", "Ge", "Ge", "Ge", "Ge", "Ge", "Ge", "Ge", "Ge", "Ge", "Ge", "Ge", "Ge", "Ge", "Ge", "Ge", "Ge", "Ti", "Ti", "Ti", "Ti", "Ti", "Ti", "Ti", "Ti", "Ge", "Ge", "Ge", "Ge"], "cartesian_positions_angstrom": [[5.129, 4.796, -18.067], [1.008, 1.812, -18.049], [-1.069, 6.218, -18.032], [3.003, 9.206, -18.051], [-2.787, 8.085, -17.788], [-0.827, 3.73, -17.659], [3.256, 6.716, -17.617], [1.235, 11.087, -17.564], [-3.65, 5.209, -16.742], [-3.181, 2.728, -16.654], [2.6, 3.778, -16.615], [6.744, 6.668, -16.534], [0.492, 8.132, -16.407], [0.88, 5.637, -16.431], [-1.155, 10.074, -16.406], [-5.362, 7.134, -16.259], [0.288, 2.883, -15.567], [4.36, 5.782, -15.544], [-3.471, 9.092, -15.482], [-2.071, 6.853, -15.447], [2.393, 10.181, -15.403], [-7.782, 6.309, -15.083], [4.005, 8.359, -14.484], [-0.401, 5.078, -14.106], [1.928, 6.808, -14.088], [-4.268, 5.93, -14.085], [-1.737, 2.475, -13.724], [2.333, 2.583, -13.56], [0.556, 10.412, -13.401], [-1.733, 9.002, -13.365], [4.208, 4.542, -13.244], [-0.044, 5.8, -11.526], [-4.183, 6.114, -11.551], [2.022, 7.113, -11.461], [0.088, 11.779, -11.337], [6.286, 7.165, -11.416], [-2.004, 7.3, -11.404], [4.151, 5.878, -11.23], [-6.268, 7.323, -11.235], [-4.131, 4.575, -9.529], [-0.046, 4.555, -9.38], [0.01, 10.43, -9.298], [2.096, 8.876, -9.449], [-2.084, 2.94, -9.378], [4.201, 4.53, -9.208], [-2.046, 8.827, -9.271], [2.06, 3.041, -9.214], [-4.163, 5.849, -7.331], [0.007, 5.907, -7.284], [0.004, 11.812, -7.247], [4.158, 5.94, -7.213], [2.082, 7.28, -7.328], [6.237, 7.264, -7.281], [-6.222, 7.226, -7.246], [-2.088, 7.201, -7.242], [-4.156, 4.554, -5.194], [-0.0, 10.455, -5.194], [-0.0, 4.554, -5.194], [4.156, 4.554, -5.194], [2.078, 8.852, -5.194], [-2.078, 8.852, -5.194], [-2.078, 2.951, -5.194], [2.078, 2.951, -5.194], [-4.156, 5.901, -3.117], [2.078, 7.249, -3.117], [8.311, 5.901, -3.117], [-2.078, 7.249, -3.117], [-0.0, 5.901, -3.117], [6.233, 7.249, -3.117], [4.156, 5.901, -3.117], [-6.233, 7.249, -3.117], [-4.156, 4.554, -1.039], [-0.0, 10.455, -1.039], [-0.0, 4.554, -1.039], [4.156, 4.554, -1.039], [2.078, 8.852, -1.039], [-2.078, 8.852, -1.039], [-2.078, 2.951, -1.039], [2.078, 2.951, -1.039], [-4.156, 5.901, 1.039], [2.078, 7.249, 1.039], [8.311, 5.901, 1.039], [-2.078, 7.249, 1.039], [-0.0, 5.901, 1.039], [6.233, 7.249, 1.039], [4.156, 5.901, 1.039], [-6.233, 7.249, 1.039], [-4.156, 4.554, 3.117], [-0.0, 10.455, 3.117], [0.0, 4.554, 3.117], [4.156, 4.554, 3.117], [2.078, 8.852, 3.117], [-2.078, 8.852, 3.117], [-2.078, 2.951, 3.117], [2.078, 2.951, 3.117], [-4.156, 5.901, 5.194], [2.078, 7.249, 5.194], [8.311, 5.901, 5.194], [-2.078, 7.249, 5.194], [0.0, 5.901, 5.194], [6.233, 7.249, 5.194], [4.156, 5.901, 5.194], [-6.233, 7.249, 5.194], [-0.01, 10.326, 7.197], [4.211, 4.597, 7.207], [0.027, 4.594, 7.258], [-4.184, 4.502, 7.304], [2.116, 3.038, 7.181], [-2.054, 3.003, 7.233], [2.083, 8.74, 7.397], [-2.12, 8.734, 7.431], [4.139, 6.02, 9.227], [0.072, 11.626, 9.233], [-6.249, 7.193, 9.135], [0.084, 5.964, 9.289], [-4.269, 5.758, 9.425], [6.392, 7.284, 9.388], [-2.126, 7.066, 9.648], [2.108, 7.366, 9.71], [4.851, 4.022, 10.492], [2.377, 2.816, 11.203], [0.277, 10.057, 11.257], [0.3, 4.554, 11.279], [6.404, 5.731, 11.496], [-5.474, 4.876, 11.608], [-1.008, 2.43, 11.627], [-2.29, 7.423, 12.221], [3.854, 6.126, 12.317], [2.224, 8.198, 12.431], [-7.713, 6.425, 12.698], [-1.786, 4.858, 12.732], [4.54, 3.548, 12.932], [1.732, 5.03, 13.593], [-0.024, 6.924, 13.57], [-0.504, 9.406, 13.628], [-4.496, 6.512, 13.625], [-2.486, 2.036, 13.691], [-4.187, 3.956, 13.682], [2.084, 2.488, 13.908], [6.182, 5.443, 14.047], [-0.675, 3.96, 14.795], [3.328, 7.032, 14.806], [-6.894, 5.416, 14.833], [-2.778, 8.39, 14.988], [-0.343, 1.466, 15.181], [1.548, 8.828, 15.173], [-2.498, 5.856, 15.243], [3.758, 4.494, 15.3], [-5.344, 7.485, 16.221], [0.861, 5.997, 16.089], [-1.151, 10.442, 16.259], [-3.296, 3.052, 16.143], [1.251, 3.503, 16.535], [-0.791, 7.921, 16.542], [5.397, 6.46, 16.505], [-4.971, 4.97, 16.512], [-1.533, 5.084, 17.519], [-3.644, 9.504, 17.561], [2.613, 8.045, 17.465], [-7.779, 6.557, 17.505], [-3.245, 7.002, 17.842], [2.917, 5.532, 17.808], [0.929, 9.962, 17.844], [-1.198, 2.571, 17.784], [2.183, 2.637, 18.814], [0.156, 7.084, 18.791], [6.322, 5.601, 18.804], [-4.018, 4.116, 18.779], [-5.779, 6.02, 19.155], [0.434, 4.556, 19.158], [-1.627, 8.969, 19.171], [4.554, 7.5, 19.175], [-0.347, 1.647, 20.126], [-2.412, 6.068, 20.162], [3.83, 4.606, 20.133], [1.789, 9.043, 20.158], [-2.062, 3.567, 20.442], [-4.12, 7.997, 20.452], [2.119, 6.536, 20.46], [0.03, 10.948, 20.423], [-4.821, 5.161, 21.437], [1.37, 3.666, 21.404], [-0.693, 8.13, 21.447], [5.499, 6.638, 21.443], [-6.541, 7.048, 21.727], [-0.302, 5.623, 21.756], [-2.372, 10.052, 21.775], [3.847, 8.563, 21.903]]}, "structure_relaxed_in_r2scan": {"lattice_angstrom": [[8.311, 5.901, 0.0], [-8.311, 5.901, 0.0], [4.238, -0.586, 40.756]], "species": ["Ge", "Ge", "Ge", "Ge", "Ge", "Ge", "Ge", "Ge", "Ge", "Ti", "Ge", "Ge", "Ge", "Ti", "Ti", "Ti", "Ti", "Ti", "Ge", "Ti", "Ti", "Ge", "As", "As", "In", "As", "In", "In", "As", "In", "As", "Al", "Al", "As", "Al", "As", "As", "Al", "As", "As", "As", "As", "In", "In", "As", "In", "In", "Al", "Al", "Al", "Al", "As", "As", "As", "As", "As", "As", "As", "As", "In", "In", "In", "In", "Al", "As", "Al", "As", "Al", "As", "Al", "As", "As", "As", "As", "As", "In", "In", "In", "In", "Al", "As", "Al", "As", "Al", "As", "Al", "As", "As", "As", "As", "As", "In", "In", "In", "In", "Al", "As", "Al", "As", "Al", "As", "Al", "As", "As", "As", "As", "As", "In", "In", "In", "In", "Al", "Al", "As", "Al", "Al", "As", "As", "As", "As", "In", "Ge", "As", "Ti", "As", "Ge", "Ge", "Ge", "Ti", "Ti", "Ti", "Ti", "Ti", "Ge", "Ti", "Ti", "Ti", "Ge", "Ge", "Ge", "Ge", "Ge", "Ge", "Ge", "Ge", "Ge", "Ge", "Ge", "Ge", "Ge", "Ge", "Ge", "Ti", "Ti", "Ti", "Ti", "Ti", "Ti", "Ti", "Ti", "Ge", "Ge", "Ge", "Ge", "Ge", "Ge", "Ge", "Ge", "Ge", "Ge", "Ge", "Ge", "Ge", "Ge", "Ge", "Ge", "Ti", "Ti", "Ti", "Ti", "Ti", "Ti", "Ti", "Ti", "Ge", "Ge", "Ge", "Ge"], "cartesian_positions_angstrom": [[5.102, 4.802, -18.099], [0.968, 1.811, -18.044], [-1.068, 6.234, -18.057], [2.995, 9.211, -18.056], [-2.792, 8.103, -17.82], [-0.826, 3.764, -17.662], [3.285, 6.732, -17.628], [1.27, 11.091, -17.615], [-3.618, 5.229, -16.781], [-3.187, 2.75, -16.653], [2.61, 3.778, -16.657], [6.754, 6.679, -16.626], [0.484, 8.14, -16.418], [0.88, 5.65, -16.439], [-1.157, 10.089, -16.497], [-5.394, 7.122, -16.27], [0.276, 2.883, -15.572], [4.409, 5.781, -15.566], [-3.428, 9.099, -15.503], [-2.042, 6.852, -15.489], [2.476, 10.204, -15.42], [-7.842, 6.26, -15.083], [4.018, 8.342, -14.491], [-0.332, 5.059, -14.092], [1.984, 6.757, -14.103], [-4.256, 5.98, -14.072], [-1.719, 2.439, -13.722], [2.399, 2.446, -13.587], [0.542, 10.376, -13.392], [-1.743, 9.008, -13.38], [4.164, 4.516, -13.265], [-0.049, 5.82, -11.529], [-4.216, 6.13, -11.551], [2.01, 7.134, -11.467], [0.046, 11.762, -11.349], [6.248, 7.155, -11.405], [-2.023, 7.288, -11.402], [4.119, 5.873, -11.243], [-6.317, 7.318, -11.218], [-4.143, 4.579, -9.523], [-0.065, 4.559, -9.38], [-0.001, 10.423, -9.294], [2.089, 8.873, -9.449], [-2.095, 2.934, -9.383], [4.192, 4.52, -9.217], [-2.051, 8.816, -9.281], [2.043, 3.05, -9.224], [-4.172, 5.855, -7.334], [-0.003, 5.908, -7.29], [-0.006, 11.813, -7.254], [4.154, 5.931, -7.226], [2.077, 7.279, -7.325], [6.229, 7.266, -7.277], [-6.233, 7.235, -7.249], [-2.099, 7.207, -7.236], [-4.156, 4.554, -5.194], [0.0, 10.455, -5.194], [0.0, 4.554, -5.194], [4.156, 4.554, -5.194], [2.078, 8.852, -5.194], [-2.078, 8.852, -5.194], [-2.078, 2.951, -5.194], [2.078, 2.951, -5.194], [-4.156, 5.901, -3.117], [2.078, 7.249, -3.117], [8.311, 5.901, -3.117], [-2.078, 7.249, -3.117], [0.0, 5.901, -3.117], [6.233, 7.249, -3.117], [4.156, 5.901, -3.117], [-6.233, 7.249, -3.117], [-4.156, 4.554, -1.039], [0.0, 10.455, -1.039], [0.0, 4.554, -1.039], [4.156, 4.554, -1.039], [2.078, 8.852, -1.039], [-2.078, 8.852, -1.039], [-2.078, 2.951, -1.039], [2.078, 2.951, -1.039], [-4.156, 5.901, 1.039], [2.078, 7.249, 1.039], [8.311, 5.901, 1.039], [-2.078, 7.249, 1.039], [0.0, 5.901, 1.039], [6.233, 7.249, 1.039], [4.156, 5.901, 1.039], [-6.233, 7.249, 1.039], [-4.156, 4.554, 3.117], [0.0, 10.455, 3.117], [0.0, 4.554, 3.117], [4.156, 4.554, 3.117], [2.078, 8.852, 3.117], [-2.078, 8.852, 3.117], [-2.078, 2.951, 3.117], [2.078, 2.951, 3.117], [-4.156, 5.901, 5.194], [2.078, 7.249, 5.194], [8.311, 5.901, 5.194], [-2.078, 7.249, 5.194], [0.0, 5.901, 5.194], [6.233, 7.249, 5.194], [4.156, 5.901, 5.194], [-6.233, 7.249, 5.194], [-0.038, 10.337, 7.195], [4.201, 4.609, 7.22], [0.016, 4.589, 7.253], [-4.203, 4.495, 7.302], [2.115, 3.038, 7.198], [-2.064, 3.003, 7.236], [2.046, 8.746, 7.399], [-2.142, 8.735, 7.44], [4.114, 6.038, 9.267], [0.052, 11.634, 9.256], [-6.261, 7.197, 9.146], [0.063, 5.952, 9.305], [-4.285, 5.772, 9.426], [6.378, 7.311, 9.407], [-2.145, 7.069, 9.641], [2.076, 7.379, 9.697], [4.818, 3.993, 10.466], [2.368, 2.786, 11.241], [0.273, 10.091, 11.299], [0.286, 4.522, 11.274], [6.298, 5.712, 11.475], [-5.488, 4.9, 11.679], [-1.014, 2.415, 11.644], [-2.337, 7.438, 12.235], [3.786, 6.07, 12.293], [2.225, 8.146, 12.472], [-7.761, 6.408, 12.763], [-1.782, 4.875, 12.741], [4.541, 3.566, 12.944], [1.702, 5.029, 13.591], [-0.039, 6.934, 13.577], [-0.549, 9.4, 13.662], [-4.55, 6.528, 13.647], [-2.53, 2.043, 13.703], [-4.178, 3.993, 13.731], [2.0, 2.498, 13.918], [6.156, 5.457, 14.028], [-0.712, 3.977, 14.827], [3.299, 7.026, 14.829], [-6.964, 5.447, 14.913], [-2.841, 8.396, 15.009], [-0.396, 1.494, 15.221], [1.563, 8.856, 15.166], [-2.495, 5.892, 15.224], [3.709, 4.505, 15.294], [-5.339, 7.511, 16.196], [0.866, 6.008, 16.111], [-1.177, 10.449, 16.248], [-3.278, 3.067, 16.171], [1.227, 3.498, 16.544], [-0.796, 7.925, 16.51], [5.39, 6.464, 16.49], [-4.966, 4.974, 16.496], [-1.538, 5.058, 17.499], [-3.646, 9.482, 17.545], [2.603, 8.021, 17.463], [-7.786, 6.529, 17.514], [-3.253, 6.968, 17.836], [2.921, 5.51, 17.824], [0.919, 9.929, 17.833], [-1.196, 2.554, 17.824], [2.207, 2.599, 18.798], [0.141, 7.042, 18.777], [6.335, 5.572, 18.793], [-4.012, 4.089, 18.766], [-5.745, 5.989, 19.133], [0.484, 4.528, 19.131], [-1.609, 8.946, 19.148], [4.598, 7.478, 19.151], [-0.309, 1.628, 20.108], [-2.378, 6.052, 20.12], [3.87, 4.582, 20.104], [1.802, 9.003, 20.103], [-2.026, 3.553, 20.424], [-4.072, 7.977, 20.435], [2.15, 6.495, 20.419], [0.067, 10.936, 20.397], [-4.773, 5.107, 21.433], [1.425, 3.619, 21.392], [-0.651, 8.068, 21.414], [5.584, 6.601, 21.43], [-6.488, 7.004, 21.68], [-0.274, 5.559, 21.733], [-2.332, 9.992, 21.747], [3.902, 8.501, 21.83]]}}], "notes_on_the_results": {"notes": ["in cells 1 and 3 the two interfaces together are rich in the semiconductor's anions, as the search could choose among a face's endings and add atoms; a real contact with fewer to draw on could have another barrier", "in 1 of its 4 cells the two crystals have mixed, so the interface isn't abrupt: the barrier there is that of the mixed layer found, and not of the contact's own crystal and face, and the interface energy includes the heat of that reaction, as far as this thin cell and short search let it go", "the search could add or remove atoms at the chemical potentials given, as if from a reservoir, and the interface energy includes what that gained; had the two crystals been their only source, with pure elements left over or the alloy's proportions shifted, the same cells would give 1.26 J/m², or less if those elements reacted in turn"]}, "run_times": ["structure search with the learned potential PET-MAD, 6 runs (86 to 194 atoms): 474 to 811 s each on 16 vCPUs (AMD EPYC, Intel Xeon).", "r²SCAN relaxation of a contact's cell in our DFT code, 2 runs (86 to 141 atoms): 59 to 689 s each on 16 vCPUs (AMD EPYC, Intel Xeon).", "r²SCAN single point of a contact's cell in our DFT code (86 atoms): 51 s on 16 vCPUs (AMD EPYC).", "r²SCAN single point of the bulk semiconductor in our DFT code (4 atoms): 5 s on 16 vCPUs (AMD EPYC).", "r²SCAN single points of the bulk references in our DFT code, 4 runs (1 to 6 atoms): 6 to 25 s each on 8 vCPUs (AMD EPYC, Intel Xeon).", "r²SCAN single points of the bulk references in our DFT code, 3 runs (1 to 2 atoms): 3 to 6 s each on 16 vCPUs (AMD EPYC).", "r²SCAN single point of a contact's cell in our DFT code (141 atoms): 160 s on 32 vCPUs (Intel Xeon).", "r²SCAN relaxation of a contact's cell in our DFT code, 2 runs (181 to 188 atoms): 380 to 613 s each on 32 vCPUs (Intel Xeon).", "r²SCAN single point of a contact's cell in our DFT code, 2 runs (181 to 188 atoms): 192 to 762 s each on 60 vCPUs (Intel Xeon)."]}